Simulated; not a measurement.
{"formula": "Fe3Ge2", "space_group": "P-6m2", "property": "plasma frequency and Fermi velocity", "method": {"name": "r²SCAN", "program": "The DFT code and BoltzTraP2 26.3.1", "known_error": "In our tests on 28 metals, its plasma frequencies missed the measured ones by 13% in the median and were mostly too high, most of all in the magnets Fe and FeSn, at 1.7 and 2.6 times the measured."}, "notes": ["BoltzTraP2 interpolated the bands from 210 irreducible k-points. The sums over the Fermi surface are at 300 K, without spin–orbit coupling. The plasma frequency is Drude's, unscreened. All electrons are taken to have one mean free path λ, which isn't calculated. Correlations that make electrons heavier are left out.", "These are the figures of the magnetic order that is given, and can change much with that order.", "The remaining notes are on the crystal's structure and ground state.", "r²SCAN puts the magnetic metals Cr, Fe and Co too low in energy beside many of their compounds, so one that has been made can seem unstable, most of all where that element is among its competing phases.", "r²SCAN can give a metal moments that are too large, or that the real one lacks, and can choose the wrong order."], "values": {"plasma_frequency_eV": 4.5, "rms_fermi_velocity_1e5_m_per_s": 4.79, "resistivity_times_mean_free_path_1e-16_ohm_m2": 13.7, "lowest_plasma_frequency_eV": 3.63, "highest_plasma_frequency_eV": 4.87, "resistivity_times_mean_free_path_along_best_axis_1e-16_ohm_m2": 12.1, "resistivity_times_mean_free_path_along_worst_axis_1e-16_ohm_m2": 18.9, "spin_polarisation_of_current_percent": 62}, "structure": {"cell": {"a": 4.003, "c": 4.955}, "sites": [["Fe", "1a", 0, 0, 0], ["Fe", "2h", "1/3", "2/3", 0.2565], ["Ge", "1b", 0, 0, 0.5], ["Ge", "1e", "2/3", "1/3", 0]], "relaxed_in": "r²SCAN", "starting_structure": "a calculated one from the Alexandria database"}, "ground_state": {"method": "r²SCAN", "program": "dft", "energy_above_hull_meV_per_atom": 94, "magnetic_order": "ferromagnetic"}, "notes_on_the_results": {"notes": ["The plasma frequency is 4.87 eV in the ab plane and 3.63 along c, with a root mean square of 4.50.", "The resistivity times λ is 12.1 × 10⁻¹⁶ Ω m² in the ab plane and 18.9 along c, with a harmonic mean of 13.7.", "The mean plasma frequency is 4.05 eV for the majority spin and 1.96 eV for the minority spin, which add in squares. In these sums the two spins have 0.16 and 0.31 states per eV and atom, with root-mean-square velocities of 7.41 and 2.57 × 10⁵ m/s. With one relaxation time, the current's spin polarisation is 62%, in favour of the majority spin.", "The remaining notes are on the crystal's structure and ground state.", "Another structure of this formula, one built by analogy with a form of Fe₃Sn₂, in space group R-3m, lies 70 meV per atom below the crystal."]}, "run_times": {"this_property": ["r²SCAN single point with band energies, 2 runs (5 atoms, 1,440 k-points, spin-polarised): 35 s (bands at 210 k-points) and 36 s (bands at 114 k-points) on 4 vCPUs (AMD EPYC).", "r²SCAN single point with band energies (5 atoms, 1,440 k-points, bands at 320 k-points, spin-polarised): 16 s on 16 vCPUs (AMD EPYC).", "BoltzTraP2, band interpolation and Boltzmann transport, 2 runs (5 atoms, 7 bands): 18 s (210 irreducible k-points) and 19 s (114 irreducible k-points) on 4 vCPUs (Intel Xeon).", "Together these used 11 vCPU-minutes."]}}